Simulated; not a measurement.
{"compound": "Al(hmds)(C7H13N)H2", "formula": "C13H33AlN2Si2", "g_per_mol": 300.6, "ligands_with_charges_guessed_from_their_bond_lengths": {"hmds": "C[Si](C)(C)[N-][Si](C)(C)C, bound by 1 N in the start", "C7H13N": "C1CN2CCC1CC2, bound by 1 N in the start", "H": "[H-], bound by 1 H in the start"}, "crystal": "This packing is hypothetical. The start is the measured structure of Ga(hmds)(C7H13N)H2 (at 173 K, Bing Luo et al., 2000, doi:10.1021/ic9910110; COD 4320869), with its Ga replaced by Al. A real crystal of the compound, if there is one, may pack or join in another way, which would probably make it less volatile. As it's used here, it's in P2_1/c and is made of molecules, with 4 C13H33AlN2Si2 in a primitive cell.", "method": "Plane-wave PAW DFT in VASP 6.6.1, at 520 eV, without spin–orbit coupling. rev-vdW-DF2 relaxed the crystal, with its cell and in its starting symmetry unless a mode at Γ proved clearly unstable, and the free molecule. r²SCAN-D4, r²SCAN+rVV10 and, in all but the dearest crystals, PBE0-D4 are single points on those structures. The compound is taken to stay this crystal and to evaporate whole: melting, other crystal forms, the loss of a ligand and decomposition weren't calculated, so a value doesn't show that it can be sublimed. Each molecule is in a cube that keeps it over 9 Å from its images, with a dipole correction. The crystal's k-mesh is 2×2×1 for its energies, in a primitive cell of 11.2×11.9×14.5 Å, and repeats over at least 10.5 Å for its relaxation. PBE0's exact exchange is cut off at 7 Å in both phases. No larger or smaller molecule was tried in the vapour. Its vibrations weren't calculated, so it has no vapour pressure, and the crystal's stability is untested.", "known_errors": ["In a check against measurements, rev-vdW-DF2 met our marks for enthalpies and temperatures, but missed our mark for changes between like compounds. They're mostly halides, carbonyls, cyclopentadienyls and β-diketonates, with no amide or alkoxide. Some vibrations, single points and gases' shapes were redone after its first scores.", "On 69 measured crystals the enthalpy's mean error was 13% in rev-vdW-DF2, 13% in r²SCAN-D4, 19% in r²SCAN+rVV10 and 11% in PBE0-D4, with biases of +8%, +3%, +17% and +3%. Part of that is the measurements', as two of one compound differ by 13% on average, in the 39 that have several. In rev-vdW-DF2 the change between 92 like pairs was off by 14 kJ/mol (81% of its mean size), with the right sign in 40 of the 53 changes of 10 kJ/mol or more.", "On 29, the kelvins at which a measured pressure is reached were off by 8%, 12%, 8% and 12%, in that order of methods, and the pressures by a mean 1.0, 1.6, 1.0 and 1.7 powers of ten. For the 16 metal-organics, hypothetical packings included, log10 of the calculated pressure over the measured one averaged +1.2, +1.9, +0.1 and +2.4, and 9 M(acac)3's entropies of sublimation were 12 to 20% too high, which r²SCAN+rVV10's high enthalpies offset.", "Hypothetical packings were off by 24% in 25 enthalpies and 15% in 6 temperatures, in rev-vdW-DF2. The worst temperature, ZrBr4's, was off by -44%.", "A second DFT program, our DFT code, repeated 44 early crystals' static energies on the same structures. It differed by a mean 1.5% in r²SCAN+rVV10, but was always lower in rev-vdW-DF2: by 4 to 7% for compounds with carbon, and by up to 18% for halides.", "In small crystals, 680 eV (six tested) or finer grids (five) moved the static energies by 0.6% at most. Another 3 Å on the least vacuum and the mesh's least repeat (eleven) moved them by up to 0.3%, or 2% in SbI3. A larger cell for the vibrations moved six crystals' entropies by up to 1.6%, and their lowest optical modes by up to 7%, but in 39 whose first cell had forces of over 0.04 eV/Å it moved the entropy by up to 6%, and in 17 of those a low mode by 10 to 58%. ", "For a random 30 early molecules of over 35 atoms, a longer search of the gas's shapes, from another seed, gained at most 0.6 kJ/mol (0.3% of the static energy). "], "spin": {"net_unpaired_electrons": "0", "about": "No other spin of the crystal's own molecule was calculated."}, "sublimation": [{"change": "Al(hmds)(C7H13N)H2, crystal → Al(hmds)(C7H13N)H2, gas", "static_energy_kJ_per_mol": {"rev-vdW-DF2": 132.6, "r²SCAN-D4": 117.6, "r²SCAN+rVV10": 132.0, "PBE0-D4": 113.9, "range": "18.7 kJ/mol, 15% of their mean size"}, "enthalpy_at_298_K_kJ_per_mol_guessed_as_2RT_less": {"rev-vdW-DF2": 127.6, "r²SCAN-D4": 112.6, "r²SCAN+rVV10": 127.1, "PBE0-D4": 109.0, "range": "18.6 kJ/mol, 16% of their mean size"}}], "parts_of_the_first_static_energy_kJ_per_mol": {"parting_the_rigid_molecules_in_rev-vdW-DF2": 138.3, "their_relaxing_in_the_gas_in_rev-vdW-DF2": -5.7, "the_D4_term_of_r²SCAN-D4": 74.7, "the_D4_term_of_PBE0-D4": 118.8}, "in_rev-vdW-DF2": {"mean_bonds_Å": {"relaxed_crystal": {"Al–N": 1.951}, "gas": {"Al–N": 1.959}}, "crystal": {"density_g_per_cm3": 1.115, "short_contacts_between_molecules_Å": {"H···H": 2.2, "C···H": 2.84, "Si···H": 3.34, "Al···C": 4.11}, "space_group": "P2_1/c", "hall_symbol": "-P 2ybc", "cell_Å_and_degrees": [11.159, 14.538, 12.855, 90.0, 120.878, 90.0], "fractional_sites": "Si 0.2476 0.8400 0.7729; Si 0.2435 0.0422 0.7100; Al 0.3757 0.8934 0.6199; N 0.2955 0.9292 0.7096; N 0.5858 0.9153 0.7233; C 0.8158 0.8703 0.7475; C 0.7978 0.8966 0.9306; C 0.7820 0.0293 0.8010; C 0.8539 0.9365 0.8532; C 0.6553 0.8703 0.6627; C 0.6417 0.8736 0.8463; C 0.6222 0.0156 0.7382; C 0.0828 0.7828 0.6515; C 0.2176 0.8806 0.8975; C 0.3835 0.7469 0.8461; C 0.0535 0.0552 0.6636; C 0.3532 0.0971 0.8645; C 0.2637 0.1165 0.5996; H 0.8546 0.8005 0.7827; H 0.8660 0.8919 0.6967; H 0.8118 0.9467 0.0003; H 0.8563 0.8342 0.9785; H 0.8168 0.0813 0.8733; H 0.8094 0.0548 0.7349; H 0.9679 0.9454 0.9086; H 0.6125 0.8003 0.6369; H 0.6236 0.9096 0.5792; H 0.6237 0.7991 0.8325; H 0.5772 0.8997 0.8819; H 0.5801 0.0455 0.7917; H 0.5675 0.0468 0.6474; H 0.9967 0.8325 0.6059; H 0.0490 0.7271 0.6892; H 0.1008 0.7526 0.5818; H 0.1373 0.9343 0.8689; H 0.3152 0.9068 0.9756; H 0.1847 0.8210 0.9302; H 0.4798 0.7720 0.9262; H 0.4101 0.7162 0.7823; H 0.3403 0.6927 0.8776; H 0.0255 0.0203 0.7242; H 0.9824 0.0298 0.5709; H 0.0302 0.1292 0.6640; H 0.3795 0.0475 0.9379; H 0.2979 0.1554 0.8766; H 0.4522 0.1240 0.8768; H 0.2072 0.0879 0.5073; H 0.3731 0.1269 0.6248; H 0.2184 0.1846 0.5969; H 0.3711 0.7834 0.6024; H 0.3388 0.9534 0.5014"}, "gas": {"Al(hmds)(C7H13N)H2": {"search": "The learned potential OrbMol-v2 relaxed 24 shaken starts, with any groups turned, and no other isomer tried. DFT relaxed the shape that it has in the crystal's start, and the potential's lowest. They ended within 0.3 kJ/mol.", "ligand_atoms_at_bonding_distance": "Al has 2 H and 2 N", "dipole_D": 6.04, "structure_Å": "Si 2.337 0.020 1.106; Si 0.284 2.232 0.986; Al -0.639 -0.769 1.174; N 0.667 0.528 0.941; N -1.371 -1.225 -0.699; C -2.725 -2.919 -1.958; C -0.808 -1.783 -3.079; C -2.885 -0.506 -2.566; C -2.340 -1.871 -3.012; C -2.280 -2.408 -0.567; C -0.264 -1.567 -1.646; C -2.154 -0.084 -1.269; C 2.783 -0.204 2.924; C 3.559 1.235 0.327; C 2.711 -1.615 0.235; C 0.709 3.078 -0.651; C -1.545 2.578 1.289; C 1.175 3.133 2.389; H -2.239 -3.880 -2.192; H -3.812 -3.094 -1.968; H -0.509 -0.952 -3.739; H -0.387 -2.706 -3.508; H -2.726 0.248 -3.353; H -3.971 -0.574 -2.395; H -2.752 -2.146 -3.995; H -1.737 -3.175 0.005; H -3.133 -2.080 0.046; H 0.223 -2.469 -1.249; H 0.466 -0.746 -1.597; H -1.436 0.731 -1.449; H -2.854 0.250 -0.491; H 2.643 0.728 3.493; H 3.831 -0.523 3.045; H 2.142 -0.975 3.382; H 3.523 2.253 0.741; H 3.407 1.307 -0.762; H 4.580 0.850 0.491; H 2.636 -1.527 -0.861; H 2.060 -2.435 0.569; H 3.752 -1.896 0.467; H 0.186 2.593 -1.493; H 1.786 3.056 -0.874; H 0.392 4.135 -0.632; H -1.902 2.147 2.235; H -2.207 2.214 0.489; H -1.670 3.673 1.343; H 2.271 3.057 2.346; H 0.851 2.731 3.363; H 0.916 4.205 2.369; H -0.053 -2.209 1.589; H -2.021 -0.330 1.864"}}}, "run_times": ["r²SCAN single point on a molecule, to choose its spin, in VASP (51 atoms): 69 s on 16 vCPUs (AMD EPYC).", "rev-vdW-DF2 relaxation of a crystal and its cell in VASP (204 atoms): 523 s on 32 vCPUs (AMD EPYC).", "single points on a crystal, up to r²SCAN+rVV10, in VASP (204 atoms): 865 s on 32 vCPUs (Intel Xeon).", "single points on a crystal, up to PBE0, in VASP (204 atoms): 3,304 s on 32 vCPUs (AMD EPYC).", "rev-vdW-DF2 single point on a molecule in its crystal's shape, in VASP (51 atoms): 137 s on 16 vCPUs (AMD EPYC).", "a search of a molecule's shapes, with the learned potential OrbMol-v2 (51 atoms): 121 s on 8 vCPUs (AMD EPYC).", "rev-vdW-DF2 relaxation of a molecule in VASP, 2 runs (51 atoms): 405 to 684 s each on 16 vCPUs (AMD EPYC).", "single points on a molecule, up to r²SCAN+rVV10, in VASP (51 atoms): 455 s on 16 vCPUs (AMD EPYC).", "single points on a molecule, up to PBE0, in VASP (51 atoms): 540 s on 16 vCPUs (AMD EPYC)."]}